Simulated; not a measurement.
{"material": "amorphous SiO₂/largely crystalline HfO₂ with an oxide layer of 75% Ti and 25% Nb", "family": "dipole layers between amorphous silica and largely crystalline hafnia", "design": {"dopant": "Ti", "codopant": "Nb", "share": 25}, "added_cations_1e14_per_cm2": {"Nb": 1.81, "Ti": 5.44}, "method": "Learned potentials made this structure. NEP89 quenched the two films, and PET-MAD relaxed them, and then, with every mass set to 25 u, melted the middle of the stack at 5000 K, held it at 3200 K for 4.5 ps, cooled it to 1400 K in 9 ps and then to 100 K, and relaxed it. r²SCAN at 500 eV (PAW, Γ point, dipole correction) then relaxed it for up to 12 steps, towards 0.12 eV/Å. Atoms tagged 0 stayed where the potentials put them, and those tagged 2 moved as one body. The undoped stacks' and crystalline oxides' values were calculated beforehand in the DFT code, with the same PAW files. A threshold shift is the vacuum step of a blank, which is the same stack with a layer of HfO₂, less this stack's.", "check_against_measurements": "This method missed its check: for six elements, differences between mean shifts were 0.32 V off, where 0.25 was allowed and predicting no change gives 0.44. That supports a large change's direction, and not its size. The other quantities are unchecked. No measured shift was compared for Nb. Measured with Ti alone, in other stacks: about +0.25 V for 1 nm of its oxide (Maeng et al., Applied Physics Letters 96, 082905, 2010).", "limits": "There is no silicon channel, gate metal or fixed charge, and the layer was put at the interface by hand. The potentials have no explicit long-range electrostatics. PET-MAD's energies favour large dipoles more than r²SCAN's do, so it probably exaggerates differences between layers. The slab's free faces can set its gap. The melt's height is fixed by an assumed volume for each oxide, which the added thickness mostly repeats.", "note": "This is one small glass. Its step scatters from glass to glass by 0.6 to 1.2 V, depending on the layer, so only the mean of many is a prediction. A state's shares are as the DFT code divides it among the atoms, and another division would give other shares.", "zero_of_the_shifts": "The blank only adds HfO₂ to HfO₂, which should shift nothing, yet its vacuum step lies 0.26 ± 0.05 V from that of the stack with no layer, for an unknown cause. So the zero of these shifts is unsure by about that much, and those from the blank were mostly more negative than the measured ones. This layer's mean shift is negative from the blank and positive from the stack with no layer, so the calculation doesn't show which way it moves a threshold.", "threshold_shift_of_all_cells_V": {"mean": -0.107, "standard_error": 0.066, "cells": 125, "mean_from_the_stack_with_no_layer": 0.155}, "r2SCAN": {"vacuum_step_hafnia_less_silica_eV": -1.145, "slab_gap_eV": 3.262, "highest_filled_state_shares": {"O": 0.95, "Si": 0.0, "Hf": 0.03, "Ti": 0.02, "Nb": 0.01}, "lowest_empty_state_shares": {"O": 0.22, "Si": 0.0, "Hf": 0.05, "Ti": 0.72, "Nb": 0.02}, "threshold_shift_V": -0.375, "largest_force_left_eV_per_angstrom": 0.102, "dopants": {"Nb": {"effective_coordination_number": 5.07, "oxygen_bond_angstrom": 1.944, "share_of_its_oxygens_on_Si": 0.0, "share_of_its_oxygens_on_Hf": 0.83}, "Ti": {"effective_coordination_number": 4.4, "oxygen_bond_angstrom": 1.881, "share_of_its_oxygens_on_Si": 0.09, "share_of_its_oxygens_on_Hf": 0.74}}, "Si_O_Si_bridges": 47, "oxygens_on_one_Si": 2, "O_O_bonds": 0}, "structure_from_the_learned_potentials": {"cell_angstrom": [10.5, 10.5, 29.0], "elements": "O Si O Si O O O Si O O Si Si O O Si Si O Si O Si O O O O O O Si O O Si Si O Si O O O O O O O O O Si O Si Si Si Si O O O O O O O O Si Si O O O O Si Si O O Si O O O O Si O O Hf O Hf O O O O O O O Hf Hf O Hf O O O O O O O O O O O Hf O Hf O O O Hf Hf O Hf O Hf O O O O Hf O O O O O Hf Hf Hf O Hf O Hf O O O O O Hf Hf O Hf Hf Hf O Hf O Hf O O O O Ti Ti O O Nb O O O O O Ti O O O Ti Ti O O Nb O O Ti", "tags": "1001101011100111000101100011100111001000000110010111100010001011001111101211211111111112221221112222222121112221222121212221111122212112222111221111111111111111111111111", "positions_angstrom": [[4.548, 2.991, 11.673], [8.084, 5.656, 6.511], [2.458, 1.23, 7.708], [0.669, 1.73, 11.752], [4.108, 6.129, 9.828], [4.621, 7.228, 5.416], [2.606, 3.138, 9.727], [8.967, 0.831, 7.096], [4.011, 7.348, 12.135], [5.74, 8.145, 10.323], [3.019, 3.414, 11.274], [7.81, 8.662, 6.713], [7.625, 8.585, 8.346], [8.494, 6.787, 10.633], [3.163, 6.401, 11.12], [6.598, 9.182, 9.448], [8.011, 5.58, 8.14], [2.859, 3.557, 5.678], [8.404, 7.239, 6.184], [8.104, 6.436, 12.203], [5.014, 1.647, 7.154], [0.357, 8.698, 13.577], [9.812, 2.615, 11.779], [6.356, 9.006, 6.081], [0.539, 3.223, 7.876], [4.599, 8.04, 7.88], [5.992, 2.39, 11.226], [9.277, 4.386, 10.013], [6.47, 6.429, 12.196], [5.016, 5.669, 5.83], [3.93, 6.607, 8.306], [7.447, 10.001, 10.577], [1.234, 7.389, 9.132], [2.808, 4.956, 11.712], [9.648, 1.973, 6.147], [4.716, 5.544, 7.408], [0.927, 1.014, 10.292], [10.43, 6.488, 8.864], [6.643, 5.344, 5.746], [5.637, 10.237, 8.67], [2.336, 6.854, 8.064], [2.965, 3.714, 7.29], [6.07, 1.26, 8.301], [7.252, 3.356, 11.403], [5.567, 7.727, 11.887], [10.417, 3.417, 6.357], [4.815, 8.59, 6.35], [10.096, 9.75, 12.629], [9.85, 0.458, 8.39], [10.039, 9.519, 10.992], [8.485, 10.089, 13.048], [1.98, 2.559, 12.158], [1.813, 7.151, 10.641], [3.967, 4.629, 5.084], [7.546, 1.38, 7.654], [0.984, 8.976, 8.955], [7.114, 10.214, 12.153], [3.644, 0.997, 6.565], [3.87, 9.921, 6.135], [9.304, 4.615, 6.126], [6.477, 7.144, 15.227], [1.226, 3.705, 5.375], [9.03, 5.858, 9.388], [8.798, 3.802, 11.441], [8.76, 9.914, 6.308], [3.258, 1.998, 5.319], [0.158, 10.224, 9.623], [6.141, 9.019, 12.748], [5.897, 2.121, 9.639], [8.809, 5.013, 12.52], [0.425, 0.621, 12.877], [2.073, 2.758, 8.242], [3.167, 5.14, 17.936], [3.178, 9.109, 22.095], [6.707, 5.244, 15.774], [8.431, 7.725, 20.06], [1.426, 7.995, 22.38], [1.418, 7.718, 20.251], [1.429, 10.492, 20.056], [1.571, 2.52, 20.32], [8.336, 2.422, 17.321], [8.274, 2.188, 20.076], [3.075, 10.376, 18.122], [0.871, 6.527, 15.35], [3.111, 1.155, 19.777], [2.62, 5.48, 15.894], [7.029, 10.177, 18.603], [10.177, 0.082, 23.483], [8.425, 4.179, 23.909], [4.924, 4.179, 23.916], [4.811, 10.422, 19.993], [8.428, 1.373, 23.858], [1.428, 9.433, 23.907], [10.372, 7.635, 18.215], [2.941, 9.671, 14.435], [8.283, 5.095, 20.188], [10.176, 9.109, 22.094], [8.425, 9.431, 23.909], [4.926, 6.622, 23.859], [3.178, 5.329, 23.485], [10.173, 1.332, 21.898], [3.178, 0.078, 23.486], [1.423, 6.623, 23.852], [4.92, 2.537, 20.277], [1.422, 1.375, 23.856], [10.345, 1.359, 19.63], [10.066, 6.291, 19.776], [0.92, 4.492, 16.772], [6.676, 0.08, 23.485], [3.179, 3.859, 22.094], [8.424, 2.744, 22.383], [9.837, 10.12, 18.635], [6.672, 3.86, 22.096], [3.178, 1.332, 21.903], [4.927, 9.43, 23.912], [3.126, 6.41, 19.73], [6.671, 6.583, 21.903], [9.305, 5.415, 18.01], [6.674, 9.111, 22.093], [0.909, 1.836, 17.954], [10.176, 6.581, 21.899], [8.425, 7.995, 22.383], [6.675, 5.328, 23.487], [1.341, 9.064, 18.598], [6.054, 4.254, 14.22], [8.472, 8.741, 17.98], [8.647, 4.954, 15.481], [4.978, 9.0, 18.54], [1.429, 4.181, 23.909], [3.177, 6.582, 21.902], [4.93, 1.373, 23.861], [3.214, 2.661, 18.363], [8.427, 6.62, 23.853], [4.884, 3.813, 18.464], [6.7, 6.342, 19.753], [10.177, 3.857, 22.094], [4.926, 7.992, 22.384], [1.428, 2.743, 22.382], [10.177, 5.329, 23.482], [8.88, 7.566, 16.199], [6.456, 1.156, 19.836], [4.988, 7.726, 20.242], [4.925, 2.742, 22.386], [6.675, 1.334, 21.901], [6.285, 1.106, 12.195], [10.151, 3.459, 19.175], [6.59, 7.655, 18.16], [4.718, 3.199, 14.899], [8.426, 3.749, 18.637], [3.206, 4.171, 14.557], [3.628, 1.678, 15.591], [3.357, 10.449, 16.078], [6.775, 4.81, 18.062], [3.208, 7.213, 15.25], [6.277, 1.835, 15.375], [1.521, 9.262, 16.458], [5.013, 9.756, 16.572], [1.717, 8.307, 14.885], [3.197, 7.88, 18.369], [8.504, 7.479, 13.362], [4.964, 4.225, 16.426], [7.799, 8.293, 14.903], [9.9, 5.874, 16.323], [7.833, 9.836, 16.146], [1.381, 5.221, 19.684], [1.481, 3.609, 18.373], [4.899, 5.249, 19.877], [5.946, 2.025, 18.072], [7.085, 1.142, 16.71]]}, "structure_after_r2SCAN": {"cell_angstrom": [10.5, 10.5, 29.0], "elements": "O Si O Si O O O Si O O Si Si O O Si Si O Si O Si O O O O O O Si O O Si Si O Si O O O O O O O O O Si O Si Si Si Si O O O O O O O O Si Si O O O O Si Si O O Si O O O O Si O O Hf O Hf O O O O O O O Hf Hf O Hf O O O O O O O O O O O Hf O Hf O O O Hf Hf O Hf O Hf O O O O Hf O O O O O Hf Hf Hf O Hf O Hf O O O O O Hf Hf O Hf Hf Hf O Hf O Hf O O O O Ti Ti O O Nb O O O O O Ti O O O Ti Ti O O Nb O O Ti", "tags": "1001101011100111000101100011100111001000000110010111100010001011001111101211211111111112221221112222222121112221222121212221111122212112222111221111111111111111111111111", "positions_angstrom": [[4.521, 2.949, 11.665], [8.084, 5.656, 6.511], [2.458, 1.23, 7.708], [0.673, 1.658, 11.745], [4.099, 6.104, 9.818], [4.621, 7.228, 5.416], [2.597, 3.124, 9.72], [8.967, 0.831, 7.096], [3.997, 7.308, 12.116], [5.721, 8.121, 10.296], [2.996, 3.378, 11.269], [7.81, 8.662, 6.713], [7.625, 8.585, 8.346], [8.489, 6.762, 10.6], [3.144, 6.369, 11.103], [6.581, 9.167, 9.435], [8.011, 5.58, 8.14], [2.859, 3.557, 5.678], [8.404, 7.239, 6.184], [8.065, 6.37, 12.139], [5.014, 1.647, 7.154], [0.248, 8.528, 13.352], [9.836, 2.568, 11.755], [6.356, 9.006, 6.081], [0.539, 3.223, 7.876], [4.599, 8.04, 7.88], [5.974, 2.352, 11.226], [9.274, 4.348, 9.986], [6.43, 6.328, 12.085], [5.016, 5.669, 5.83], [3.93, 6.607, 8.306], [7.415, 9.978, 10.567], [1.232, 7.39, 9.128], [2.77, 4.923, 11.677], [9.648, 1.973, 6.147], [4.716, 5.544, 7.408], [0.949, 0.969, 10.281], [10.43, 6.488, 8.864], [6.643, 5.344, 5.746], [5.637, 10.237, 8.67], [2.336, 6.854, 8.064], [2.965, 3.714, 7.29], [6.07, 1.26, 8.301], [7.276, 3.26, 11.404], [5.548, 7.656, 11.841], [10.417, 3.417, 6.357], [4.815, 8.59, 6.35], [10.023, 9.702, 12.545], [9.85, 0.458, 8.39], [9.958, 9.519, 10.913], [8.452, 10.093, 12.988], [1.99, 2.474, 12.135], [1.803, 7.136, 10.634], [3.967, 4.629, 5.084], [7.546, 1.38, 7.654], [0.984, 8.976, 8.955], [7.071, 10.181, 12.132], [3.644, 0.997, 6.565], [3.87, 9.921, 6.135], [9.304, 4.615, 6.126], [6.11, 6.952, 14.961], [1.226, 3.705, 5.375], [9.041, 5.83, 9.377], [8.81, 3.742, 11.412], [8.76, 9.914, 6.308], [3.258, 1.998, 5.319], [0.151, 10.216, 9.6], [6.144, 8.933, 12.735], [5.877, 2.124, 9.632], [8.804, 4.971, 12.47], [0.413, 0.525, 12.847], [2.073, 2.758, 8.242], [2.759, 4.909, 17.717], [2.779, 8.91, 21.834], [6.342, 5.079, 15.567], [8.042, 7.534, 19.8], [1.027, 7.796, 22.12], [1.039, 7.521, 19.992], [1.044, 10.295, 19.796], [1.189, 2.322, 20.053], [7.945, 2.204, 17.098], [7.882, 1.992, 19.834], [2.722, 10.168, 17.89], [0.56, 6.345, 15.173], [2.728, 0.953, 19.531], [2.298, 5.209, 15.656], [6.663, 9.973, 18.403], [9.778, -0.117, 23.222], [8.026, 3.98, 23.648], [4.525, 3.98, 23.656], [4.432, 10.23, 19.764], [8.029, 1.174, 23.597], [1.03, 9.234, 23.646], [10.008, 7.434, 17.976], [2.77, 9.407, 14.245], [7.896, 4.902, 19.926], [9.777, 8.91, 21.833], [8.026, 9.232, 23.648], [4.527, 6.423, 23.599], [2.779, 5.13, 23.224], [9.774, 1.133, 21.638], [2.779, -0.121, 23.225], [1.024, 6.424, 23.591], [4.52, 2.35, 20.009], [1.023, 1.176, 23.595], [9.95, 1.152, 19.372], [9.69, 6.091, 19.527], [0.551, 4.237, 16.491], [6.278, -0.119, 23.225], [2.78, 3.66, 21.834], [8.026, 2.544, 22.122], [9.471, 9.919, 18.377], [6.273, 3.661, 21.835], [2.779, 1.133, 21.642], [4.528, 9.231, 23.652], [2.729, 6.205, 19.48], [6.272, 6.384, 21.643], [8.96, 5.199, 17.764], [6.275, 8.912, 21.832], [0.511, 1.618, 17.689], [9.777, 6.382, 21.638], [8.026, 7.796, 22.122], [6.276, 5.129, 23.226], [0.97, 8.867, 18.343], [5.762, 4.06, 14.017], [8.095, 8.532, 17.793], [8.284, 4.783, 15.257], [4.598, 8.81, 18.318], [1.03, 3.982, 23.648], [2.779, 6.383, 21.641], [4.531, 1.174, 23.601], [2.828, 2.441, 18.088], [8.029, 6.421, 23.592], [4.488, 3.61, 18.198], [6.299, 6.137, 19.504], [9.778, 3.658, 21.833], [4.527, 7.793, 22.123], [1.029, 2.544, 22.121], [9.778, 5.13, 23.221], [8.474, 7.357, 16.044], [6.064, 0.967, 19.586], [4.597, 7.523, 19.992], [4.526, 2.543, 22.125], [6.276, 1.135, 21.641], [6.196, 1.039, 12.172], [9.764, 3.237, 18.919], [6.195, 7.45, 17.918], [4.385, 3.014, 14.63], [8.049, 3.55, 18.39], [2.874, 3.951, 14.266], [3.284, 1.504, 15.315], [3.044, 10.285, 15.849], [6.398, 4.603, 17.792], [2.949, 6.913, 15.034], [5.923, 1.642, 15.138], [1.234, 9.07, 16.204], [4.718, 9.655, 16.388], [1.502, 8.064, 14.685], [2.826, 7.666, 18.116], [8.381, 7.432, 13.297], [4.531, 4.095, 16.16], [7.429, 8.132, 14.744], [9.55, 5.684, 16.09], [7.47, 9.643, 15.943], [0.974, 5.018, 19.429], [1.098, 3.391, 18.111], [4.512, 5.049, 19.606], [5.545, 1.819, 17.814], [6.693, 0.931, 16.482]]}, "run_times": ["melt and quench of 2 cells with the learned potential PET-MAD, 64 runs (169 atoms): 2,472 to 5,498 s each on 4 vCPUs (AMD EPYC, Intel Xeon).", "r²SCAN relaxation, 127 runs (169 atoms): 113 to 826 s each on 16 vCPUs (AMD EPYC, Intel Xeon).", "HSE06 single point, 4 runs (169 atoms): 507 to 950 s each on 16 vCPUs (AMD EPYC, Intel Xeon)."]}